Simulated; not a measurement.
{"formula": "YMnAl3", "space_group": "Pnma", "property": "electric field gradients and quadrupole couplings", "method": {"name": "r²SCAN", "program": "dft", "known_error": "In our tests on 74 crystals, none a known magnet or with a U, 83 quadrupole couplings lay typically 10% from the measured ones, but small ones can be far off, and in four salts with nearly degenerate d orbitals Fe's Mössbauer splittings were mostly 1.6 to 3 times too large."}, "notes": ["The gradients are for atoms at rest. Vzz is the tensor's principal value of largest size. A coupling is the size of eQVzz/h, for the isotope's tabulated quadrupole moment Q (Stone, IAEA, INDC(NDS)-0833, 2021). A site's number counts its element's sites in the structure's order.", "The gradients are those of the magnetic state, whose order, uneven filling of the orbitals or slight distortion can give a site a gradient or an asymmetry that the structure's symmetry forbids. Where it makes a site's atoms differ, the largest is given. An NQR line leaves out the hyperfine field of that order, which would split it.", "The remaining notes are on the crystal's structure and ground state.", "r²SCAN can give a metal moments that are too large, or that the real one lacks, and can choose the wrong order."], "caution": "Some of these results are doubtful; see the notes after them.", "structure": {"cell": {"a": 8.41, "b": 4.108, "c": 10.843}, "sites": [["Y", "4c", 0.1898, 0.25, 0.0126], ["Mn", "4c", 0.1177, 0.25, 0.365], ["Al", "4c", 0.058, 0.25, 0.5926], ["Al", "4c", 0.353, 0.25, 0.7227], ["Al", "4c", 0.3932, 0.25, 0.2823]], "relaxed_in": "r²SCAN", "starting_structure": "a calculated one from the Alexandria database"}, "values": {"sites": {"Y": {"Vzz_1e21_V_per_m2": 4.98, "asymmetry": 0.59}, "Mn": {"Vzz_1e21_V_per_m2": -1.63, "asymmetry": 0.54, "isotope": "55Mn", "quadrupole_coupling_size_MHz": 13.0, "highest_NQR_line_MHz": 3.71}, "Al1": {"Vzz_1e21_V_per_m2": 2.25, "asymmetry": 0.79, "Vzz_axis": "at 50° to its shortest bond (to Mn)", "isotope": "27Al", "quadrupole_coupling_size_MHz": 7.98, "highest_NQR_line_MHz": 2.19}, "Al2": {"Vzz_1e21_V_per_m2": 2.67, "asymmetry": 0.06, "Vzz_axis": "at 88° to its shortest bond (to Mn)", "isotope": "27Al", "quadrupole_coupling_size_MHz": 9.45, "highest_NQR_line_MHz": 2.83}, "Al3": {"Vzz_1e21_V_per_m2": -4.06, "asymmetry": 0.4, "Vzz_axis": "towards a neighbouring Mn", "isotope": "27Al", "quadrupole_coupling_size_MHz": 14.4, "highest_NQR_line_MHz": 4.19}}}, "ground_state": {"method": "r²SCAN", "program": "dft", "energy_above_hull_meV_per_atom": 114, "magnetic_order": "ferromagnetic"}, "notes_on_the_results": {"notes": ["By Löwdin's projections, Al1's p orbital along the axis of Vzz holds 0.71 electrons, and the two across it 0.83 each on average; Al2's p orbital along the axis of Vzz holds 0.68 electrons, and the two across it 0.84 each on average; Al3's p orbital along the axis of Vzz holds 0.93 electrons, and the two across it 0.71 each on average. These counts move charge from anions to cations, so they compare only between sites with like neighbours, and to about 0.03 electron. In our tests such counts followed large changes of a gradient, but not always those of about 10%.", "At Y and Mn, a coarser mesh of k-points may change the gradient by up to a quarter, or by 0.04 × 10²¹ V/m² where it is small."]}, "run_times": {"this_property": ["r²SCAN single point with electric field gradients, 2 runs (20 atoms, spin-polarised): 18 s (240 k-points) and 32 s (520 k-points) on 16 vCPUs (AMD EPYC).", "r²SCAN single point (20 atoms, 240 k-points, spin-polarised): 30 s on 16 vCPUs (AMD EPYC).", "Together these used 21 vCPU-minutes."]}}